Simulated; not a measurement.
{"material": "amorphous SiO₂/largely crystalline HfO₂ with an oxide layer of 75% Ba and 25% Mg", "family": "dipole layers between amorphous silica and largely crystalline hafnia", "design": {"dopant": "Ba", "codopant": "Mg", "share": 25}, "added_cations_1e14_per_cm2": {"Ba": 5.44, "Mg": 1.81}, "method": "Learned potentials made this structure. NEP89 quenched the two films, and PET-MAD relaxed them, and then, with every mass set to 25 u, melted the middle of the stack at 5000 K, held it at 3200 K for 4.5 ps, cooled it to 1400 K in 9 ps and then to 100 K, and relaxed it. r²SCAN at 500 eV (PAW, Γ point, dipole correction) then relaxed it for up to 12 steps, towards 0.12 eV/Å. Atoms tagged 0 stayed where the potentials put them, and those tagged 2 moved as one body. The undoped stacks' and crystalline oxides' values were calculated beforehand in the DFT code, with the same PAW files. A threshold shift is the vacuum step of a blank, which is the same stack with a layer of HfO₂, less this stack's.", "check_against_measurements": "This method missed its check: for six elements, differences between mean shifts were 0.32 V off, where 0.25 was allowed and predicting no change gives 0.44. That supports a large change's direction, and not its size. The other quantities are unchecked. No measured shift was compared for Ba.", "limits": "There is no silicon channel, gate metal or fixed charge, and the layer was put at the interface by hand. The potentials have no explicit long-range electrostatics. PET-MAD's energies favour large dipoles more than r²SCAN's do, so it probably exaggerates differences between layers. The slab's free faces can set its gap. The melt's height is fixed by an assumed volume for each oxide, which the added thickness mostly repeats.", "note": "This is one small glass. Its step scatters from glass to glass by 0.6 to 1.2 V, depending on the layer, so only the mean of many is a prediction. A state's shares are as the DFT code divides it among the atoms, and another division would give other shares.", "zero_of_the_shifts": "The blank only adds HfO₂ to HfO₂, which should shift nothing, yet its vacuum step lies 0.26 ± 0.05 V from that of the stack with no layer, for an unknown cause. So the zero of these shifts is unsure by about that much, and those from the blank were mostly more negative than the measured ones.", "threshold_shift_of_all_cells_V": {"mean": -1.314, "standard_error": 0.082, "cells": 126, "mean_from_the_stack_with_no_layer": -1.048}, "r2SCAN": {"vacuum_step_hafnia_less_silica_eV": 0.454, "slab_gap_eV": 3.773, "highest_filled_state_shares": {"O": 0.93, "Si": 0.0, "Hf": 0.04, "Ba": 0.03, "Mg": 0.0}, "lowest_empty_state_shares": {"O": 0.7, "Si": 0.25, "Hf": 0.0, "Ba": 0.03, "Mg": 0.01}, "threshold_shift_V": -2.024, "largest_force_left_eV_per_angstrom": 0.208, "dopants": {"Ba": {"effective_coordination_number": 5.05, "oxygen_bond_angstrom": 2.668, "share_of_its_oxygens_on_Si": 0.56, "share_of_its_oxygens_on_Hf": 0.48}, "Mg": {"effective_coordination_number": 3.94, "oxygen_bond_angstrom": 1.96, "share_of_its_oxygens_on_Si": 0.86, "share_of_its_oxygens_on_Hf": 0.14}}, "Si_O_Si_bridges": 43, "oxygens_on_one_Si": 10, "O_O_bonds": 0}, "structure_from_the_learned_potentials": {"cell_angstrom": [10.5, 10.5, 29.0], "elements": "O Si Si O O Si Si O O Si O O O O O O Si Si O O O O O Si O O O O O Si O O Si Si Si O O O O O Si O Si O O Si O Si O O O O O O Si Si Si O Si O Si O O O O O Si Si Si O O O O O O O Hf O O Hf Hf O Hf O Hf O O Hf O O O Hf O O Hf O Hf O O Hf O O O O Hf O O O Hf Hf O O O Hf O Hf O Hf O O O Hf O Hf O Hf O O O Hf O O Hf O O Hf O Hf O O O Hf O O O O Ba Ba O O Ba Ba Ba Mg O O O O Ba Mg", "tags": "0111011010010010000011001111000001011000110100110100011000110100110110001221211212112121121222211112112222122112222121112112211212111221221121221111111111111111", "positions_angstrom": [[3.617, 1.126, 7.228], [0.852, 4.791, 11.648], [7.066, 1.812, 10.97], [7.928, 0.908, 9.91], [2.63, 7.328, 5.401], [7.1, 6.491, 11.756], [1.305, 2.003, 10.622], [6.095, 4.151, 5.638], [8.07, 2.772, 11.738], [1.507, 3.139, 6.024], [9.418, 0.23, 5.855], [2.118, 8.245, 9.894], [2.141, 4.634, 5.785], [0.182, 6.115, 5.847], [6.16, 0.78, 11.785], [10.441, 2.784, 5.692], [6.279, 2.517, 5.828], [1.749, 6.162, 6.177], [7.219, 9.412, 6.706], [8.988, 1.961, 7.778], [1.456, 1.768, 12.239], [9.166, 4.092, 18.744], [2.459, 2.173, 5.127], [8.832, 9.543, 6.808], [1.299, 7.653, 12.558], [4.707, 8.614, 10.881], [5.317, 10.148, 14.438], [3.069, 9.6, 16.011], [9.32, 8.074, 6.411], [2.61, 7.685, 8.497], [4.846, 8.746, 6.168], [6.202, 2.205, 7.427], [6.778, 5.261, 6.628], [8.439, 3.991, 12.782], [9.443, 6.507, 6.783], [0.062, 1.299, 9.858], [9.938, 4.504, 12.411], [1.699, 2.822, 7.619], [9.465, 6.393, 8.414], [7.808, 2.2, 5.376], [3.778, 9.618, 14.564], [5.853, 6.29, 10.666], [3.26, 8.761, 5.944], [6.064, 2.716, 9.97], [5.09, 1.649, 5.112], [9.194, 1.832, 6.153], [2.69, 1.621, 9.709], [1.325, 0.251, 12.959], [9.324, 9.931, 8.306], [8.358, 6.465, 10.743], [3.969, 6.852, 8.81], [2.619, 8.9, 7.422], [6.53, 4.688, 8.128], [3.928, 8.175, 13.82], [1.093, 8.415, 11.186], [3.077, 2.262, 8.255], [6.088, 8.315, 7.074], [6.265, 6.781, 6.584], [9.726, 6.765, 9.989], [0.498, 5.927, 10.534], [3.602, 1.123, 5.597], [1.21, 3.592, 10.572], [8.343, 5.433, 6.284], [1.749, 6.509, 7.785], [2.026, 4.97, 12.743], [2.822, 0.158, 13.657], [5.746, 3.326, 8.505], [9.258, 0.906, 9.0], [5.101, 7.45, 9.858], [5.972, 8.356, 8.707], [3.092, 10.142, 5.094], [4.138, 3.494, 8.355], [3.754, 1.054, 18.139], [0.272, 7.91, 21.882], [0.321, 9.661, 23.837], [1.518, 9.636, 20.284], [1.687, 9.659, 22.362], [6.974, 7.875, 18.372], [4.223, 9.604, 19.712], [6.936, 2.652, 22.381], [0.52, 7.87, 19.782], [5.524, 0.907, 21.892], [7.749, 2.624, 18.373], [3.992, 4.344, 17.838], [9.527, 4.403, 23.473], [2.66, 6.154, 15.695], [8.38, 9.657, 23.902], [0.308, 4.615, 19.751], [8.923, 1.135, 19.195], [8.047, 4.402, 22.094], [8.553, 6.306, 16.686], [6.936, 6.153, 22.38], [3.122, 9.657, 23.897], [8.381, 6.156, 23.902], [1.686, 2.658, 22.36], [4.307, 7.882, 17.752], [5.372, 7.858, 19.676], [1.452, 4.752, 18.145], [8.442, 3.414, 14.236], [6.939, 9.654, 22.376], [1.532, 6.161, 20.334], [1.226, 0.277, 17.927], [5.566, 2.652, 23.853], [5.52, 4.402, 21.894], [1.686, 6.159, 22.362], [2.802, 7.91, 22.078], [1.672, 7.862, 18.101], [8.05, 7.904, 22.089], [9.526, 7.905, 23.472], [5.219, 4.448, 19.714], [6.68, 6.117, 20.262], [5.521, 7.898, 21.894], [8.38, 2.652, 23.906], [9.528, 0.906, 23.471], [5.566, 6.151, 23.853], [3.006, 9.639, 18.031], [0.27, 4.408, 21.881], [5.156, 1.012, 19.76], [6.47, 0.929, 18.212], [6.632, 4.429, 18.221], [0.323, 2.658, 23.838], [2.684, 2.836, 18.138], [6.61, 2.65, 20.248], [4.269, 4.406, 23.475], [5.565, 9.655, 23.843], [3.003, 6.196, 17.621], [9.621, 6.401, 19.614], [2.804, 0.907, 22.076], [8.456, 2.33, 16.638], [4.269, 7.906, 23.475], [4.179, 6.188, 19.642], [6.706, 9.677, 20.249], [0.292, 0.662, 19.605], [2.8, 4.411, 22.078], [0.322, 6.156, 23.839], [7.843, 9.853, 18.49], [0.275, 0.912, 21.88], [4.27, 0.905, 23.473], [2.034, 2.752, 16.307], [1.171, 2.604, 19.838], [8.053, 0.905, 22.086], [7.985, 5.98, 18.513], [3.123, 2.658, 23.889], [3.123, 6.16, 23.894], [0.134, 0.073, 13.98], [4.054, 2.776, 19.93], [10.102, 4.196, 15.998], [0.116, 9.009, 16.071], [7.285, 5.137, 12.632], [6.883, 7.749, 12.718], [7.79, 0.992, 14.665], [6.496, 7.681, 15.694], [3.132, 2.968, 14.256], [5.501, 9.117, 12.63], [1.299, 9.99, 11.524], [10.143, 8.275, 10.412], [8.136, 9.607, 16.533], [9.685, 9.23, 19.102], [4.968, 0.124, 9.539], [2.547, 6.726, 13.719]]}, "structure_after_r2SCAN": {"cell_angstrom": [10.5, 10.5, 29.0], "elements": "O Si Si O O Si Si O O Si O O O O O O Si Si O O O O O Si O O O O O Si O O Si Si Si O O O O O Si O Si O O Si O Si O O O O O O Si Si Si O Si O Si O O O O O Si Si Si O O O O O O O Hf O O Hf Hf O Hf O Hf O O Hf O O O Hf O O Hf O Hf O O Hf O O O O Hf O O O Hf Hf O O O Hf O Hf O Hf O O O Hf O Hf O Hf O O O Hf O O Hf O O Hf O Hf O O O Hf O O O O Ba Ba O O Ba Ba Ba Mg O O O O Ba Mg", "tags": "0111011010010010000011001111000001011000110100110100011000110100110110001221211212112121121222211112112222122112222121112112211212111221221121221111111111111111", "positions_angstrom": [[3.617, 1.126, 7.228], [0.832, 4.687, 11.622], [7.161, 1.943, 10.887], [7.867, 0.884, 9.85], [2.63, 7.328, 5.401], [7.137, 6.328, 11.67], [1.283, 1.923, 10.621], [6.095, 4.151, 5.638], [8.297, 3.001, 11.257], [1.507, 3.139, 6.024], [9.418, 0.23, 5.855], [2.078, 8.164, 9.904], [2.141, 4.634, 5.785], [0.182, 6.115, 5.847], [6.306, 1.058, 11.881], [10.441, 2.784, 5.692], [6.279, 2.517, 5.828], [1.749, 6.162, 6.177], [7.219, 9.412, 6.706], [8.988, 1.961, 7.778], [1.559, 1.693, 12.208], [9.216, 3.387, 18.286], [2.459, 2.173, 5.127], [8.832, 9.543, 6.808], [1.234, 7.582, 12.591], [4.71, 8.518, 10.875], [5.281, 9.754, 14.318], [2.923, 9.005, 15.757], [9.32, 8.074, 6.411], [2.61, 7.685, 8.497], [4.846, 8.746, 6.168], [6.202, 2.205, 7.427], [6.778, 5.261, 6.628], [8.459, 3.868, 12.642], [9.443, 6.507, 6.783], [0.046, 1.2, 9.862], [9.974, 4.491, 12.54], [1.699, 2.822, 7.619], [9.465, 6.393, 8.414], [7.808, 2.2, 5.376], [3.731, 9.26, 14.414], [5.88, 6.21, 10.586], [3.26, 8.761, 5.944], [6.034, 2.756, 9.966], [5.09, 1.649, 5.112], [9.194, 1.832, 6.153], [2.68, 1.613, 9.697], [1.385, 0.184, 12.91], [9.324, 9.931, 8.306], [8.396, 6.255, 10.697], [3.969, 6.852, 8.81], [2.619, 8.9, 7.422], [6.53, 4.688, 8.128], [3.912, 7.82, 13.623], [1.063, 8.349, 11.207], [3.077, 2.262, 8.255], [6.088, 8.315, 7.074], [6.265, 6.781, 6.584], [9.746, 6.682, 9.988], [0.51, 5.845, 10.521], [3.602, 1.123, 5.597], [1.036, 3.487, 10.532], [8.343, 5.433, 6.284], [1.749, 6.509, 7.785], [2.094, 4.824, 12.585], [2.862, -0.139, 13.522], [5.746, 3.326, 8.505], [9.237, 0.895, 8.994], [5.13, 7.402, 9.816], [5.972, 8.356, 8.707], [3.092, 10.142, 5.094], [4.138, 3.494, 8.355], [3.893, 0.299, 17.683], [0.35, 7.21, 21.375], [0.398, 8.962, 23.33], [1.622, 8.933, 19.723], [1.764, 8.96, 21.855], [7.067, 7.176, 17.9], [4.314, 8.926, 19.381], [7.013, 1.953, 21.874], [0.532, 7.165, 19.275], [5.602, 0.208, 21.385], [7.825, 1.919, 17.867], [4.018, 3.585, 17.367], [9.605, 3.704, 22.966], [2.99, 5.485, 15.352], [8.457, 8.957, 23.396], [0.37, 3.922, 19.259], [8.958, 0.452, 18.758], [8.124, 3.703, 21.587], [8.582, 5.548, 16.199], [7.013, 5.454, 21.873], [3.2, 8.958, 23.39], [8.459, 5.457, 23.395], [1.764, 1.959, 21.853], [4.326, 7.277, 17.408], [5.473, 7.169, 19.209], [1.486, 4.038, 17.64], [8.28, 2.95, 13.887], [7.016, 8.955, 21.869], [1.618, 5.483, 19.796], [1.362, -0.082, 17.568], [5.643, 1.953, 23.346], [5.598, 3.703, 21.387], [1.763, 5.46, 21.855], [2.879, 7.21, 21.571], [1.677, 7.169, 17.61], [8.128, 7.205, 21.582], [9.603, 7.206, 22.965], [5.284, 3.693, 19.201], [6.744, 5.397, 19.75], [5.599, 7.199, 21.387], [8.458, 1.953, 23.399], [9.605, 0.207, 22.964], [5.644, 5.452, 23.346], [3.008, 8.954, 17.814], [0.348, 3.708, 21.374], [5.263, 0.311, 19.275], [6.563, 0.23, 17.7], [6.678, 3.692, 17.678], [0.4, 1.959, 23.331], [2.691, 1.987, 17.682], [6.681, 1.965, 19.737], [4.346, 3.707, 22.968], [5.642, 8.956, 23.336], [3.057, 5.486, 17.34], [9.671, 5.707, 19.116], [2.882, 0.208, 21.569], [8.655, 1.589, 16.19], [4.346, 7.206, 22.968], [4.268, 5.464, 19.137], [6.807, 8.975, 19.745], [0.308, 0.014, 19.201], [2.877, 3.712, 21.572], [0.399, 5.457, 23.332], [7.92, 9.166, 17.995], [0.352, 0.213, 21.374], [4.348, 0.206, 22.966], [2.173, 2.081, 15.82], [1.222, 1.945, 19.432], [8.13, 0.206, 21.579], [8.046, 5.232, 18.016], [3.201, 1.958, 23.382], [3.201, 5.46, 23.387], [0.131, 0.006, 13.846], [4.108, 2.043, 19.457], [10.252, 3.405, 15.522], [0.2, 8.66, 15.653], [7.264, 5.012, 12.61], [6.983, 7.6, 12.612], [7.812, 0.399, 14.237], [6.562, 7.009, 15.344], [3.624, 3.139, 14.307], [5.406, 8.641, 12.661], [1.298, 9.926, 11.465], [10.102, 8.19, 10.449], [8.174, 8.923, 16.044], [9.809, 8.606, 18.527], [4.933, 0.155, 9.813], [2.538, 6.449, 13.595]]}, "run_times": ["melt and quench of 2 cells with the learned potential PET-MAD, 64 runs (160 atoms): 1,938 to 5,224 s each on 4 vCPUs (AMD EPYC, Intel Xeon).", "r²SCAN relaxation, 127 runs (160 atoms): 118 to 1,087 s each on 16 vCPUs (AMD EPYC, Intel Xeon).", "HSE06 single point, 4 runs (160 atoms): 480 to 941 s each on 16 vCPUs (AMD EPYC, Intel Xeon)."]}